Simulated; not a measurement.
{"formula": "RbLiMgBr4", "space_group": "P2_1/m", "property": "spin–orbit splittings at the band edges", "method": {"name": "r²SCAN with spin–orbit coupling", "program": "dft", "known_error": "In our tests on 11 semiconductors with no atom heavier than tellurium, r²SCAN's split-off energies were typically 5% under the measured ones (in Carrier and Wei, arXiv:cond-mat/0403409), while its gaps are usually too narrow, and its spin splittings have had only one test against measurement (Sakano et al., arXiv:1205.3005)."}, "notes": ["The bands, and so the gap, were made self-consistent with spin–orbit coupling, with no atom moved.", "The crystal has an inversion, which with time reversal keeps every level twofold, so no band's spins are split.", "Coordinates of k are in the reciprocal axes of the conventional cell.", "The remaining notes are on the crystal's structure and ground state.", "The gap of a halide in r²SCAN+rVV10 is typically 25 to 35% too narrow, by our tests."], "structure": {"cell": {"a": 6.521, "b": 7.52, "c": 8.987, "beta": 103.78}, "sites": [["Rb", "2e", 0.2249, 0.25, 0.074], ["Li", "2e", 0.3097, 0.25, 0.6633], ["Mg", "2e", 0.809, 0.25, 0.6582], ["Br", "2e", 0.4885, 0.25, 0.4455], ["Br", "2e", 0.6409, 0.25, 0.8867], ["Br", "4f", 0.0719, 0.0024, 0.7202]], "relaxed_in": "r²SCAN+rVV10", "starting_structure": "a calculated one from the Alexandria database"}, "values": {"r²SCAN_gap_without_the_coupling_eV": 4.64, "r²SCAN_gap_with_the_coupling_eV": 4.6, "valence_top_at": "zone-boundary point k = (0, 0, 0.5)", "conduction_bottom_at": "Γ", "valence_spin_splitting_meV": 0, "valence_spin_splitting_coefficient_α_eV_Å": 0, "conduction_spin_splitting_meV": 0, "conduction_spin_splitting_coefficient_α_eV_Å": 0}, "ground_state": {"method": "r²SCAN+rVV10", "program": "dft", "energy_above_hull_meV_per_atom": 67, "magnetic_order": "none"}, "notes_on_the_results": {"notes": ["Without the coupling, neither edge is a threefold level that lies clear of the other bands, so no split-off energy is given."]}, "run_times": {"this_property": ["r²SCAN single point, 2 runs (14 atoms): 13 s (24 k-points) and 19 s (90 k-points) on 4 vCPUs (Intel Xeon).", "r²SCAN single point with band energies (14 atoms, 24 k-points, bands at 71 k-points): 7 s on 16 vCPUs (Intel Xeon).", "r²SCAN single point with band energies (14 atoms, 24 k-points, bands at 20 k-points): 18 s on 4 vCPUs (Intel Xeon).", "r²SCAN+SOC single point with band energies (14 atoms, 24 k-points, with a search for the band edges over many further k-points): 7 s on 16 vCPUs (AMD EPYC).", "Together these used 7.1 vCPU-minutes."]}}